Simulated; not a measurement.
{"formula": "Y2Mg3Ag2", "space_group": "C2/m", "property": "surface energy and work function", "of": {"face": "(0 0 1)", "termination": "Mg, with Y at 1.53 Å beneath it as cut"}, "method": {"name": "r²SCAN on a slab", "program": "dft", "known_error": "In our r²SCAN tests, work functions were 0.2 eV too low on average and up to 0.7 (37 faces of 16 crystals), and five elements' mean surface energies within 21% of measurement; compounds' are untested."}, "notes": ["The surface stress is rough: in our test on one face of a metal, it went from 0.8 to 1.9 N/m with the mesh and the thickness.", "The slab is bare and stoichiometric. A learned potential (PET-OMat) chose its cut and starting positions, from which r²SCAN relaxed it. A reconstruction may have been missed, and no other thickness was tried."], "structure": {"cell": {"a": 10.185, "b": 4.632, "c": 7.475, "beta": 112.27}, "sites": [["Y", "4i", 0.363, 0, 0.2176], ["Mg", "2a", 0, 0, 0], ["Mg", "4i", 0.1298, 0, 0.4383], ["Ag", "4i", 0.3461, 0, 0.7982]], "relaxed_in": "r²SCAN", "starting_structure": "a calculated one from the Alexandria database", "slab": {"atoms": 14, "thickness_A": 13.8, "surface_cell": {"a": 4.63, "b": 5.59, "gamma": 114.5}}}, "values": {"surface_energy_J_per_m2": 1.0, "work_function_eV": 3.43, "tensile_surface_stress_averaged_over_directions_N_per_m": 1.0, "outer_atoms_move_out_from_slab_middle_A": {"Mg": -0.09}}, "ground_state": {"method": "r²SCAN", "program": "dft", "energy_above_hull_meV_per_atom": 11, "magnetic_order": "none"}, "notes_on_the_results": {"notes": ["The cut breaks 17.0 Y–Mg (3.44 Å), 12.7 Mg–Mg (3.11 to 3.24 Å) and 8.5 Mg–Ag (2.76 Å) bonds per nm², for the two new faces together."]}, "run_times": {"this_property": ["The learned potential PET-OMat, first guess at the structure, which DFT may not use (7 atoms): 7 s on 4 vCPUs (AMD EPYC).", "The learned potential PET-OMat, screening and relaxations of candidate slabs, 3 runs (at most 112 atoms): from 24 s (1 face) to 2.8 min (14 faces) on 16 vCPUs, summing to 4.0 min.", "r²SCAN relaxation in a fixed cell, 3 runs (cell with vacuum): from 17 s (14 atoms, 64 k-points, 4 steps) to 33 s (28 atoms, 25 k-points, 5 steps) on 16 vCPUs (AMD EPYC), summing to 79 s.", "r²SCAN single point, 6 runs: from 16 s (7 atoms, 1,344 k-points) to 2.0 min (28 atoms, 56 k-points, cell with vacuum) on 16 vCPUs, summing to 4.5 min.", "Together these used 2.6 vCPU-hours.", "These runs were for 3 cuts of its faces together."]}}